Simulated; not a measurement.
{"formula": "BaSrHgSb2", "space_group": "Cmc2_1", "property": "refractive index and optical absorption", "method": {"name": "r²SCAN+rVV10 by independent particles, moved to HSE06's gap, without excitons, local fields, phonons or spin–orbit coupling", "program": "dft", "known_error": "In our tests on 54 crystals with direct gaps over 1.2 eV, it missed the refractive index measured below the gap by 3% on average, while Abbe numbers were about a quarter too high, and absorption near the edge was often only half the measured."}, "notes": ["If p, d or f levels of Hg and Sb form a band edge, spin–orbit coupling mixes them, which can brighten a weak or forbidden transition, though not one that parity forbids, and can shrink the spread between polarisations.", "The remaining notes are on the crystal's structure and ground state.", "The ground state's two gaps alone don't show whether spin–orbit coupling has inverted the bands.", "With spin–orbit coupling a gap in r²SCAN+rVV10 is usually too narrow, unless the bands are inverted, so it needn't be nearer the real one than the gap without."], "caution": "Some of these results are doubtful; see the notes after them.", "structure": {"cell": {"a": 4.825, "b": 18.552, "c": 7.754}, "sites": [["Ba", "4a", 0, 0.2022, 0], ["Sr", "4a", 0, 0.0205, 0.3135], ["Hg", "4a", 0, 0.4066, 0.1539], ["Sb", "4a", 0, 0.1668, 0.5479], ["Sb", "4a", 0, 0.436, 0.5331]], "relaxed_in": "r²SCAN+rVV10", "starting_structure": "a calculated one, made by putting other elements into a structure from the Materials Project or the Crystallography Open Database and relaxing it with the learned potential PET-OMat"}, "values": {"refractive_index_at_long_wavelengths": 3.53, "electronic_permittivity": 12.4, "refractive_index_at_589_nm": 4.39, "refractive_index_at_589_nm_by_polarisation": {"along a": 4.62, "along b": 4.31, "along c": 4.24}, "birefringence_at_long_wavelengths": 0.201, "birefringence_at_589_nm": 0.38, "abbe_number": null, "onset_of_direct_absorption_at_1_per_μm_eV": 0.76, "onset_above_band_gap_eV": 0.16, "onset_of_direct_absorption_at_10_per_μm_eV": 1.86, "direct_absorption_at_589_nm_per_μm": 21, "efficiency_of_an_ideal_solar_cell_0.5_μm_thick_by_direct_absorption_percent": 17.2}, "ground_state": {"method": "r²SCAN+rVV10", "program": "dft", "energy_above_hull_meV_per_atom": 0, "magnetic_order": "none"}, "notes_on_the_results": {"notes": ["Every transition is moved up by 0.23 eV, which makes the least direct gap 0.60 eV, as in HSE06. That is also its band gap.", "The transition across r²SCAN+rVV10's least direct gap, at Γ, is weak: its Kane energy 2|p|²/m is 0.50 eV, as a mean over polarisations (1.5 along a, 0.00 along b and 0.00 along c). The first transition at that point whose mean Kane energy is 1 eV or more lies 0.07 eV higher.", "Some polarisation reaches 1 per μm at 0.69 eV, and at 1.22 eV all of them do, a spread of 0.53 eV. By axis, it is first reached at 1.22 eV along a, 0.78 eV along b and 0.69 eV along c.", "Up to 8 eV, the mean ε₂, smoothed by 0.1 eV, has a peak of 19 at 2.6 eV.", "Light of 589 nm lies above the direct gap, so the index there is the real part of a complex one, which we haven't tested and which can change fast with the wavelength. The mean index rises by 0.1118 from 656 to 486 nm, for an Abbe number of 30.3, which doesn't count, since the crystal absorbs at or near those wavelengths.", "Sunlight (AM1.5G) offers 62.4 mA/cm² above the band gap of 0.60 eV, of which a film 500 nm thick on a mirror, with no reflection at its front, absorbs 57.5. With only the radiative loss of a perfect absorber with that gap, a film's efficiency would be 17.2%.", "Spin–orbit coupling, which is left out, narrows the least direct gap by 0.19 eV, and may move the onsets by as much. A solar cell's efficiency could be far from this one.", "Spin–orbit coupling may invert these bands, which would make this spectrum's edge false.", "The onsets share the error of HSE06's gap. In our tests on 27 semiconductors to which it gave under 1 eV, HSE06 missed the measured gap by 0.2 eV on average.", "The remaining notes are on the crystal's structure and ground state.", "In r²SCAN+rVV10, a gap as narrow as this crystal's is often half the real one, or less."]}, "run_times": {"this_property": ["HSE06 single point with band energies (10 atoms, 48 k-points, bands at 1 k-point): 41 s on 16 vCPUs (Intel Xeon).", "r²SCAN+rVV10 single point with independent-particle optics (10 atoms, 135 k-points, 150 bands, k·p interpolation between the k-points): 2.7 min on 4 vCPUs (Intel Xeon).", "r²SCAN+rVV10 single point with independent-particle optics (10 atoms, 135 k-points, 1 k-point for the optics, 34 empty bands): 78 s on 4 vCPUs (Intel Xeon).", "Together these used 27 vCPU-minutes."]}}